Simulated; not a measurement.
{"compound": "Ga(C14H28NSi3)(Et)2", "formula": "C18H38GaNSi3", "g_per_mol": 422.5, "ligands_with_charges_guessed_from_their_bond_lengths": {"C14H28NSi3": "C[Si](C)(C)[C-]([Si](C)(C)C)[Si](C)(C)c1ccccn1, bound by 1 C and 1 N in the start", "Et": "C[CH2-], bound by 1 C in the start"}, "crystal": "This packing is hypothetical. The start is the measured structure of Al(C14H28NSi3)(Et)2 (at 173 K, 2005, doi:10.1021/om050426s; COD 4061618), with its Al replaced by Ga. A real crystal of the compound, if there is one, may pack or join in another way, which would probably make it less volatile. As it's used here, it's in P-1 and is made of molecules, with 2 C18H38GaNSi3 in a primitive cell.", "method": "Plane-wave PAW DFT in VASP 6.6.1, at 520 eV, without spin–orbit coupling. rev-vdW-DF2 relaxed the crystal, with its cell and in its starting symmetry unless a mode at Γ proved clearly unstable, and the free molecule. r²SCAN-D4, r²SCAN+rVV10 and, in all but the dearest crystals, PBE0-D4 are single points on those structures. The compound is taken to stay this crystal and to evaporate whole: melting, other crystal forms, the loss of a ligand and decomposition weren't calculated, so a value doesn't show that it can be sublimed. Each molecule is in a cube that keeps it over 9 Å from its images, with a dipole correction. The crystal's k-mesh is 2×2×1 for its energies, in a primitive cell of 8.7×8.9×17.2 Å, and repeats over at least 10.5 Å for its relaxation. PBE0's exact exchange is cut off at 7 Å in both phases. No larger or smaller molecule was tried in the vapour. Its vibrations weren't calculated, so it has no vapour pressure, and the crystal's stability is untested.", "known_errors": ["In a check against measurements, rev-vdW-DF2 met our marks for enthalpies and temperatures, but missed our mark for changes between like compounds. They're mostly halides, carbonyls, cyclopentadienyls and β-diketonates, with no amide or alkoxide. Some vibrations, single points and gases' shapes were redone after its first scores.", "On 69 measured crystals the enthalpy's mean error was 13% in rev-vdW-DF2, 13% in r²SCAN-D4, 19% in r²SCAN+rVV10 and 11% in PBE0-D4, with biases of +8%, +3%, +17% and +3%. Part of that is the measurements', as two of one compound differ by 13% on average, in the 39 that have several. In rev-vdW-DF2 the change between 92 like pairs was off by 14 kJ/mol (81% of its mean size), with the right sign in 40 of the 53 changes of 10 kJ/mol or more.", "On 29, the kelvins at which a measured pressure is reached were off by 8%, 12%, 8% and 12%, in that order of methods, and the pressures by a mean 1.0, 1.6, 1.0 and 1.7 powers of ten. For the 16 metal-organics, hypothetical packings included, log10 of the calculated pressure over the measured one averaged +1.2, +1.9, +0.1 and +2.4, and 9 M(acac)3's entropies of sublimation were 12 to 20% too high, which r²SCAN+rVV10's high enthalpies offset.", "Hypothetical packings were off by 24% in 25 enthalpies and 15% in 6 temperatures, in rev-vdW-DF2. The worst temperature, ZrBr4's, was off by -44%.", "A second DFT program, our DFT code, repeated 44 early crystals' static energies on the same structures. It differed by a mean 1.5% in r²SCAN+rVV10, but was always lower in rev-vdW-DF2: by 4 to 7% for compounds with carbon, and by up to 18% for halides.", "In small crystals, 680 eV (six tested) or finer grids (five) moved the static energies by 0.6% at most. Another 3 Å on the least vacuum and the mesh's least repeat (eleven) moved them by up to 0.3%, or 2% in SbI3. A larger cell for the vibrations moved six crystals' entropies by up to 1.6%, and their lowest optical modes by up to 7%, but in 39 whose first cell had forces of over 0.04 eV/Å it moved the entropy by up to 6%, and in 17 of those a low mode by 10 to 58%. ", "For a random 30 early molecules of over 35 atoms, a longer search of the gas's shapes, from another seed, gained at most 0.6 kJ/mol (0.3% of the static energy). "], "spin": {"net_unpaired_electrons": "0", "about": "No other spin of the crystal's own molecule was calculated."}, "sublimation": [{"change": "Ga(C14H28NSi3)(Et)2, crystal → Ga(C14H28NSi3)(Et)2, gas", "static_energy_kJ_per_mol": {"rev-vdW-DF2": 135.8, "r²SCAN-D4": 122.8, "r²SCAN+rVV10": 136.6, "PBE0-D4": 119.7, "range": "16.9 kJ/mol, 13% of their mean size"}, "enthalpy_at_298_K_kJ_per_mol_guessed_as_2RT_less": {"rev-vdW-DF2": 130.8, "r²SCAN-D4": 117.8, "r²SCAN+rVV10": 131.7, "PBE0-D4": 114.8, "range": "16.9 kJ/mol, 14% of their mean size"}}], "parts_of_the_first_static_energy_kJ_per_mol": {"parting_the_rigid_molecules_in_rev-vdW-DF2": 139.7, "their_relaxing_in_the_gas_in_rev-vdW-DF2": -3.9, "the_D4_term_of_r²SCAN-D4": 84.8, "the_D4_term_of_PBE0-D4": 131.5}, "in_rev-vdW-DF2": {"mean_bonds_Å": {"relaxed_crystal": {"Ga–N": 2.099, "Ga–C": 2.034}, "gas": {"Ga–N": 2.118, "Ga–C": 2.035}}, "crystal": {"density_g_per_cm3": 1.238, "short_contacts_between_molecules_Å": {"C···H": 2.69, "H···H": 2.2, "C···C": 3.6}, "space_group": "P-1", "hall_symbol": "-P 1", "cell_Å_and_degrees": [8.66, 8.882, 17.166, 85.965, 75.453, 62.643], "fractional_sites": "Ga 0.3324 0.1617 0.1948; Si 0.1254 0.5028 0.2896; Si 0.5156 0.2867 0.2996; Si 0.2377 0.1616 0.3881; N 0.2686 0.3824 0.1297; C 0.1621 0.6870 0.0540; C 0.2554 0.5332 0.0085; C 0.1231 0.6849 0.1379; C 0.3065 0.3832 0.0487; C 0.1777 0.5301 0.1756; C 0.1027 0.1092 0.1064; C 0.6210 0.8109 0.1432; C 0.1343 0.1052 0.1906; C 0.5727 0.9973 0.1268; C 0.1292 0.6840 0.3385; C 0.8836 0.5460 0.3122; C 0.5928 0.3806 0.2040; C 0.5053 0.4140 0.3873; C 0.7032 0.0657 0.3012; C 0.2740 0.2124 0.4851; C 0.9964 0.1995 0.4149; C 0.3768 0.9243 0.3670; C 0.2980 0.2832 0.3012; H 0.1200 0.8073 0.0242; H 0.2885 0.5290 0.9427; H 0.0496 0.8040 0.1748; H 0.3799 0.2594 0.0160; H 0.9924 0.0783 0.1062; H 0.2236 0.0183 0.0629; H 0.0657 0.2359 0.0817; H 0.7507 0.7216 0.1036; H 0.5172 0.7787 0.1344; H 0.6313 0.7823 0.2057; H 0.0095 0.1941 0.2325; H 0.1677 0.9780 0.2146; H 0.5643 0.0194 0.0633; H 0.6807 0.0259 0.1326; H 0.0254 0.8058 0.3244; H 0.2595 0.6853 0.3184; H 0.0996 0.6783 0.4046; H 0.8088 0.6697 0.2880; H 0.8210 0.5552 0.3770; H 0.8665 0.4501 0.2832; H 0.7223 0.3767 0.2036; H 0.4971 0.5144 0.1997; H 0.6120 0.3089 0.1496; H 0.5398 0.5171 0.3655; H 0.6027 0.3319 0.4218; H 0.3725 0.4720 0.4299; H 0.8317 0.0718 0.2863; H 0.6876 0.0148 0.3616; H 0.7123 0.9750 0.2576; H 0.2315 0.1408 0.5336; H 0.1919 0.3486 0.5034; H 0.4146 0.1796 0.4819; H 0.9854 0.1057 0.4588; H 0.9521 0.1824 0.3629; H 0.9009 0.3265 0.4434; H 0.3314 0.8582 0.4175; H 0.5207 0.8812 0.3604; H 0.3612 0.8815 0.3119"}, "gas": {"Ga(C14H28NSi3)(Et)2": {"search": "The learned potential OrbMol-v2 relaxed 32 shaken starts, with any groups turned, and no other isomer tried. DFT relaxed the shape that it has in the crystal's start, and the potential's lowest. They ended within 0.3 kJ/mol.", "ligand_atoms_at_bonding_distance": "Ga has 3 C and 1 N", "dipole_D": 5.0, "structure_Å": "Ga -1.122 0.301 -0.505; Si 1.251 -1.441 0.290; Si 1.316 1.518 1.179; Si 1.686 0.883 -1.887; N -1.418 -1.159 1.000; C -1.605 -3.130 2.939; C -2.722 -2.363 2.604; C -0.400 -2.889 2.282; C -2.587 -1.386 1.624; C -0.314 -1.889 1.306; C -3.337 -0.988 -1.982; C -2.661 2.813 -0.992; C -1.846 -0.653 -2.121; C -2.314 1.798 0.105; C 2.726 -1.806 1.414; C 1.314 -2.795 -1.026; C 0.320 1.098 2.736; C 3.119 1.556 1.771; C 0.936 3.317 0.734; C 3.484 1.461 -1.748; C 1.699 -0.427 -3.251; C 0.711 2.323 -2.633; C 0.945 0.319 -0.243; H -1.675 -3.903 3.707; H -3.684 -2.513 3.094; H 0.489 -3.474 2.530; H -3.426 -0.754 1.328; H -3.749 -1.462 -2.890; H -3.942 -0.088 -1.785; H -3.519 -1.689 -1.150; H -3.417 3.545 -0.658; H -3.063 2.319 -1.892; H -1.777 3.387 -1.314; H -1.271 -1.574 -2.313; H -1.687 -0.006 -3.002; H -3.247 1.313 0.449; H -1.902 2.312 0.988; H 2.834 -2.896 1.539; H 2.630 -1.357 2.413; H 3.661 -1.433 0.967; H 1.196 -3.767 -0.517; H 2.283 -2.811 -1.546; H 0.521 -2.710 -1.781; H 0.576 1.827 3.523; H 0.563 0.097 3.129; H -0.768 1.141 2.581; H 3.257 2.465 2.381; H 3.849 1.597 0.950; H 3.377 0.697 2.406; H 1.676 3.723 0.026; H -0.064 3.463 0.303; H 0.999 3.922 1.654; H 3.873 1.670 -2.759; H 4.131 0.690 -1.296; H 3.594 2.382 -1.155; H 2.447 -1.216 -3.084; H 1.966 0.082 -4.192; H 0.721 -0.906 -3.400; H 1.199 2.632 -3.573; H 0.662 3.204 -1.978; H -0.322 2.032 -2.885"}}}, "run_times": ["r²SCAN single point on a molecule, to choose its spin, in VASP (61 atoms): 69 s on 16 vCPUs (AMD EPYC).", "rev-vdW-DF2 relaxation of a crystal and its cell in VASP (122 atoms): 866 s on 16 vCPUs (AMD EPYC).", "single points on a crystal, up to r²SCAN+rVV10, in VASP (122 atoms): 506 s on 16 vCPUs (AMD EPYC).", "single points on a crystal, up to PBE0, in VASP (122 atoms): 1,963 s on 16 vCPUs (AMD EPYC).", "rev-vdW-DF2 single point on a molecule in its crystal's shape, in VASP (61 atoms): 148 s on 16 vCPUs (AMD EPYC).", "a search of a molecule's shapes, with the learned potential OrbMol-v2 (61 atoms): 194 s on 8 vCPUs (AMD EPYC).", "rev-vdW-DF2 relaxation of a molecule in VASP, 2 runs (61 atoms): 670 to 1,205 s each on 16 vCPUs (AMD EPYC).", "single points on a molecule, up to r²SCAN+rVV10, in VASP (61 atoms): 673 s on 16 vCPUs (AMD EPYC).", "single points on a molecule, up to PBE0, in VASP (61 atoms): 395 s on 16 vCPUs (AMD EPYC)."]}